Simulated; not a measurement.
{"title": "Selective deposition: binding and first reactions of Si₃H₈ [trisilane] on amorphous Si₂N₂O with 1.7 NH₂, 3.4 OH and 3.4 NH per nm²", "notation": "A star marks what is bound to the surface. SiH₃ is silyl.", "series": [{"series": "Selective deposition: Si₃H₈ [trisilane] on each surface", "what_changes": "the surface"}, {"series": "Selective deposition: each precursor on amorphous Si₂N₂O with 1.7 NH₂, 3.4 OH and 3.4 NH per nm²", "what_changes": "the precursor"}], "method": {"slab": "The slab was cut from a glass that learned NEP potentials quenched from the melt, and that r²SCAN+rVV10 relaxed to zero stress. Its lower part is held, and the cut bonds there are capped with H. The learned PET-MAD-S 1.6 annealed both the glass and the slab's top, and r²SCAN+rVV10 then chose among several forms. For this record DFT relaxed all but the 43 held atoms of the slab's 115 (Si₃₅N₃₈H₂₄O₁₈), in a periodic cell of 10.92 by 10.79 Å at 90° (1.18 nm²) that is 32.5 Å high.", "dft": "Plane-wave PAW DFT, with a cutoff of 540 eV (around which the plane waves fade out), the Γ point alone, Gaussian smearing of 0.01 eV and a dipole correction. Each gas is one molecule in a box, at the same cutoff. Structures were converged on r²SCAN+rVV10's own forces, to 0.03 eV/Å unless a doubt says otherwise, by our optimiser, in which a learned potential only chooses the next point. Each energy is then a single point with a search for lower electronic states, magnetic ones included. The values in HSE06-D3(BJ), optB88-vdW, rev-vdW-DF2 and ωB97M-V are such single points on r²SCAN+rVV10's structures, and not those methods' own minima or saddles.", "search_for_poses": "Poses of the whole molecule were proposed by the learned potential PET-MAD-S 1.6.0 and another learned potential, from 240 starts and by brief heating. DFT relaxed 7 of the lowest. The bound state is the lowest that stayed whole, of those and of the reactions' own starts, and a lower one may exist.", "search_for_reactions": "The sorts of reaction were chosen by rule, from the molecule's groups and the face's sites. Each was searched with the potential PET-MAD (PET-MAD-S 1.6, learned from r²SCAN without spin), with D3(BJ) added, from many docked starts at a few sites of each kind and from the lowest poses, by climbing from half-made bonds and by driving them. A second search with a learned potential proposed further paths. DFT followed the likeliest paths of the likeliest sorts, going by their tops and by how firmly their products are held. A product is its own path's, and a lower one may lie at another site. A saddle has a negative curvature in DFT, and was followed down on both sides. No barrier was searched for between the gas, the bound state and a path's own start. A lower path, or another reaction altogether, may exist.", "warnings": "The optimiser's points go through the program's interface for dynamics, which can warn of a trajectory's energy whenever the search jumps to an unrelated structure. A real change of electronic state at a given structure shows against its single point, and is then listed as a doubt.", "states": "All of these are r²SCAN+rVV10's, unless a key names another method. An atom's number is its place in the cell, and a bonded neighbour is any atom within about 1.3 times the sum of the covalent radii, which at a saddle can be a mere contact. Energies count from the surface before the step, with any arriving gas far away. An imaginary wavenumber is from DFT's curvature along a direction that the optimiser's model gave, so its size is a lower limit. Bader's charges are left out where their basins were doubtful, and on a slab with covalent bonds between like atoms, where their signs can mislead. Löwdin's are on another scale, and are too positive by the electrons that their orbitals miss, as their mean shows. A slab's gap and edges are those of the whole thin slab at its k-points, surface states and underside included, so they aren't the material's own. Where a molecule has no bound empty level, its LUMO is a state of its box. The dipole is the whole cell's, and is positive where its positive end is on top. Lists of vibrations hold the other atoms still, and so can give a smaller imaginary one. Positions are those of the molecule and the atoms that hold it, with the vacuum along +z."}, "known_errors": ["This method's transition states missed our check against measurements: r²SCAN+rVV10 put 18 of 19, mostly of small molecules on silicon and metals, lower against the gas than experiments do, and was off by 0.38 eV on average (76% of their mean size, or 3.7 decades in a rate at 250 °C), and rev-vdW-DF2 by 0.30 eV (59%). A second check judged r²SCAN+rVV10's mean errors by pass marks that we fixed beforehand. Its measurements are mostly of small molecules, and its desorptions mostly of weakly bound ones, near 200 K. The 55 free-energy barriers to desorption from metals were 22% off, mostly too high, which passes, but is no better than guessing one value for all (rev-vdW-DF2 was 30% off, mostly too low, and misses). Without Au and Ag r²SCAN+rVV10's error is 32%, which would miss. The 31 on bare oxides and graphite were 18% off, which passes (rev-vdW-DF2 was 29% off, and misses). The 20 prefactors of desorption were 1.5 decades off, mostly too high, which only just passes, but is no better than guessing one value for all. The 16 free-energy barriers to a first reaction on metals were 26% off, mostly too low, which misses (rev-vdW-DF2 was 26% off, mostly too low, and misses). The 14 free-energy barriers to a layer's decomposition on metals were 51% off, mostly too high, which misses, and is no better than guessing one value for all (rev-vdW-DF2 was 50% off, and misses). The worst was four times too high, in a perfect layer that left its fragments no free site, and 3 more layers gave no value. The 10 chances that a precursor reacts at a collision were 4.2 decades off, too high in 8, which misses, and is no better than guessing one value for all (rev-vdW-DF2 was 4.0 decades off, too high in 8, and misses). About half of those references are our estimates from the dose that saturates a face, whereas the calculation is for its best site. The 12 chances that H₂ or CH₄ reacts at a collision with a metal were 1.6 decades off, too high in 12, which passes (rev-vdW-DF2 was 1.0 decades off, too high in 10, and passes). The 43 full layers' densities were 27% off, which misses. On metals the outcome was right for 42 of 43 molecules that react on heating, and 18 of 27 that leave whole, which misses. Another 5 of its slowest cases hadn't ended. No rate was checked for a precursor of Mo, Ru or Hf, on a native oxide, or for any precursor on a layer.", "In r²SCAN+rVV10, 39 bound states moved by 0.02 eV on average (1% of the binding), and by 0.2 eV at most. The tops of 34 fastest reactions moved by 0.11 eV (11% of the barrier): four were lower by 0.1 to 0.5 eV, and three were higher, the worst by 0.8 and 1.2 eV. Once a slower reaction's top fell by 0.5 eV, which made it the fastest. Both searches share their potentials and their rules for sites, so they can miss the same path.", "Outside the rates, energies are electronic ones, extrapolated to no smearing, with no zero-point, thermal or entropy terms and no spin–orbit coupling. They hold for this slab and coverage, and the slab's size wasn't varied for this case.", "The face is one ideal slab, without steps, defects or impurities other than any that its description names, and it carries one such molecule in each cell.", "These are calculated steps on ideal slabs, and no forecast of whether or where a film grows, even where the methods agree. A rule that we built on such steps called 22 of 50 published cases of selective deposition rightly (44%), where always saying “no selectivity” gets 25.", "The Si₂N₂O slab isn't in its lowest form. The values here count from the slab as it was prepared, unless they say otherwise."], "doubts": ["This is one patch of 1.2 nm² of one glass, whose sites differ from each other and from other patches'. Its top has tetrahedra that share an edge, which may be unusually reactive."], "binding": {"value": {"quantity": "adsorption energy, which is negative where it binds. With its sign turned it's the barrier to desorption, if none lies in the way of adsorption", "eV": {"r²SCAN+rVV10": -0.58, "HSE06-D3(BJ)": -0.73, "optB88-vdW": -0.72, "rev-vdW-DF2": -0.52, "ωB97M-V": -0.69}, "agreement": "The slab's 5 methods with dispersion agree on the sign, and span 0.21 eV, or 36% of r²SCAN+rVV10's value."}, "relaxed_poses_above_the_lowest_in_r²SCAN+rVV10_eV": "0.00, 0.02, 0.02, 0.02, 0.02, 0.03, 0.06. These are the relaxations' own energies, before any search for a lower magnetic state.", "held_by": "no bond or hydrogen bond, going by distances", "shortest_distances_Å": {"its Si to the face's O": 3.11}, "states": {"the surface alone": {"bonded_neighbours_Å": {"H100": "N83 1.01", "O104": "H105 0.96, Si75 1.64"}, "loewdin_charges_e": {"H100": 0.35, "O104": -0.77, "mean of all atoms": 0.06}, "gap_eV": {"r²SCAN+rVV10": 4.45, "HSE06-D3(BJ)": 5.21}, "band_edges_from_the_vacuum_eV": {"r²SCAN+rVV10": {"highest_filled": -5.58, "lowest_empty": -1.13}, "HSE06-D3(BJ)": {"highest_filled": -6.24, "lowest_empty": -1.03}}, "dipole_e_Å": -0.1}, "the free molecule": {"bonded_neighbours_Å": {"Si116": "H117 1.49, H118 1.49, Si119 2.34, Si123 2.34", "Si119": "H121 1.48, H122 1.48, H120 1.48, Si116 2.34", "H124": "Si123 1.48"}, "loewdin_charges_e": {"Si116": 0.24, "Si119": 0.4, "H124": -0.06, "mean of all atoms": 0.05}, "homo_lumo_gap_eV": {"r²SCAN+rVV10": 6.35, "HSE06-D3(BJ)": 6.89}}, "the bound molecule": {"bonded_neighbours_Å": {"H100": "N83 1.02", "O104": "H105 0.96, Si75 1.65", "Si116": "H118 1.48, H117 1.49, Si123 2.33, Si119 2.34", "Si119": "H120 1.48, H122 1.49, H121 1.49, Si116 2.34", "H124": "Si123 1.49"}, "loewdin_charges_e": {"H100": 0.33, "O104": -0.76, "Si116": 0.25, "Si119": 0.42, "H124": -0.09, "mean of all atoms": 0.06}, "gap_eV": {"r²SCAN+rVV10": 4.44, "HSE06-D3(BJ)": 5.28}, "dipole_e_Å": -0.24}}, "vibrations": {"method": "r²SCAN+rVV10, harmonic, with imaginary wavenumbers written as negative", "moving_atoms": "H8Si3", "zero_point_energy_less_the_reactants_eV": 0.05, "wavenumbers_per_cm": [2224, 2218, 2206, 2202, 2193, 2186, 2185, 2179, 959, 956, 940, 937, 931, 887, 871, 698, 686, 588, 576, 485, 474, 435, 413, 385, 245, 186, 119, 110, 80, 62, 57, 40, 27]}, "positions_Å": "Si75 6.44 8.09 14.68; N83 2.08 11.47 15.51; H100 2.27 10.73 16.19; O104 7.37 8.54 15.97; H105 7.49 9.49 16.04; Si116 5.57 7.67 18.49; H117 4.91 7.04 19.67; H118 5.57 6.67 17.38; Si119 7.71 8.41 19.06; H120 8.79 7.49 18.61; H121 7.96 9.76 18.48; H122 7.81 8.54 20.54; Si123 4.33 9.57 17.95; H124 2.96 9.27 17.43; H125 5.02 10.43 16.95; H126 4.16 10.39 19.18"}, "reactions": [{"sort": "exchange of its H with the face's O–H", "equation": "O–H* + Si₃H₈ → O–SiH(SiH₃)₂* + H₂", "reacting_bonds": {"where_the_path's_search_began": "at an OH bonded to one Si, with that group's own hydrogen", "bonds_to_form": ["H105–H117", "Si116–O104"], "bonds_to_break": ["O104–H105", "Si116–H117"]}, "outcome": "One saddle was found on the path.", "values": [{"quantity": "barrier, from the bound molecule to the highest saddle", "eV": {"r²SCAN+rVV10": 1.47, "HSE06-D3(BJ)": 1.47, "optB88-vdW": 1.48, "rev-vdW-DF2": 1.41, "ωB97M-V": 1.61}, "agreement": "The slab's 5 methods with dispersion span 0.20 eV, or 14% of r²SCAN+rVV10's value."}, {"quantity": "energy of the highest saddle, from the reactants apart", "eV": {"r²SCAN+rVV10": 0.89, "HSE06-D3(BJ)": 0.74, "optB88-vdW": 0.76, "rev-vdW-DF2": 0.89, "ωB97M-V": 0.92}, "agreement": "The slab's 5 methods with dispersion agree on the sign, and span 0.18 eV, or 20% of r²SCAN+rVV10's value."}, {"quantity": "reaction energy with all the products on the surface, from the reactants apart", "eV": {"r²SCAN+rVV10": -1.01, "HSE06-D3(BJ)": -1.11, "optB88-vdW": -1.18, "rev-vdW-DF2": -0.95, "ωB97M-V": -1.1}, "agreement": "The slab's 5 methods with dispersion agree on the sign, and span 0.23 eV, or 23% of r²SCAN+rVV10's value."}, {"quantity": "reaction energy with the by-product in the gas, from the reactants apart", "eV": {"r²SCAN+rVV10": -1.04, "HSE06-D3(BJ)": -1.13, "optB88-vdW": -1.21, "rev-vdW-DF2": -0.99, "ωB97M-V": -1.1}, "agreement": "The slab's 5 methods with dispersion agree on the sign, and span 0.22 eV, or 21% of r²SCAN+rVV10's value."}], "states": [{"state": "the path's start", "is": "a minimum", "energy_eV": -0.57, "lengths_Å": {"H105–H117": 3.86, "Si116–O104": 3.56, "O104–H105": 0.96, "Si116–H117": 1.49}, "bonded_neighbours_Å": {"O104": "H105 0.96, Si75 1.64", "H105": "O104 0.96", "Si116": "H118 1.48, H117 1.49, Si119 2.34, Si123 2.34", "H117": "Si116 1.49"}, "loewdin_charges_e": {"O104": -0.76, "H105": 0.42, "Si116": 0.24, "H117": -0.05, "mean of all atoms": 0.06}, "gap_eV": {"r²SCAN+rVV10": 4.4, "HSE06-D3(BJ)": 5.21}, "dipole_e_Å": -0.21}, {"state": "the saddle", "is": "a saddle", "energy_eV": 0.89, "lengths_Å": {"H105–H117": 1.27, "Si116–O104": 1.81, "O104–H105": 1.08, "Si116–H117": 1.89}, "angles_deg": {"O104–H105–H117": 128, "Si116–H117–H105": 76, "H105–O104–Si116": 85, "H117–Si116–O104": 70}, "imaginary_wavenumber_per_cm": 895, "bonded_neighbours_Å": {"O104": "H105 1.08, Si75 1.71, Si116 1.81", "H105": "O104 1.08", "Si116": "H118 1.51, H117 1.89, O104 1.81, Si123 2.33, Si119 2.33", "H117": "Si116 1.89"}, "loewdin_charges_e": {"O104": -0.71, "H105": 0.35, "Si116": 0.52, "H117": -0.31, "mean of all atoms": 0.06}, "gap_eV": {"r²SCAN+rVV10": 4.47, "HSE06-D3(BJ)": 5.23}, "dipole_e_Å": -0.4}, {"state": "the path's end", "is": "a minimum", "energy_eV": -1.01, "lengths_Å": {"H105–H117": 0.75, "Si116–O104": 1.66, "O104–H105": 2.53, "Si116–H117": 3.19}, "bonded_neighbours_Å": {"O104": "Si75 1.64, Si116 1.66", "H105": "H117 0.75", "Si116": "H118 1.49, O104 1.66, Si123 2.34, Si119 2.36", "H117": "H105 0.75"}, "loewdin_charges_e": {"O104": -0.81, "H105": 0.04, "Si116": 0.68, "H117": 0.01, "mean of all atoms": 0.06}, "gap_eV": {"r²SCAN+rVV10": 4.28, "HSE06-D3(BJ)": 5.18}, "dipole_e_Å": -0.18}, {"state": "the surface after the step", "is": "a minimum", "lengths_Å": {"Si116–O104": 1.65}, "bonded_neighbours_Å": {"O104": "Si75 1.64, Si116 1.65", "Si116": "H118 1.49, O104 1.65, Si123 2.34, Si119 2.35"}, "loewdin_charges_e": {"O104": -0.81, "Si116": 0.69, "mean of all atoms": 0.06}, "gap_eV": {"r²SCAN+rVV10": 4.34, "HSE06-D3(BJ)": 5.26}, "band_edges_from_the_vacuum_eV": {"r²SCAN+rVV10": {"highest_filled": -5.71, "lowest_empty": -1.37}, "HSE06-D3(BJ)": {"highest_filled": -6.36, "lowest_empty": -1.09}}, "dipole_e_Å": -0.17}, {"state": "the leaving gas", "is": "a molecule of H₂", "lengths_Å": {"H105–H117": 0.74}, "bonded_neighbours_Å": {"H105": "H117 0.74", "H117": "H105 0.74"}, "loewdin_charges_e": {"H105": 0.04, "H117": 0.04, "mean of all atoms": 0.04}, "homo_lumo_gap_eV": {"r²SCAN+rVV10": 10.91, "HSE06-D3(BJ)": 11.49}}], "vibrations_at_its_top": {"method": "r²SCAN+rVV10, harmonic, with imaginary wavenumbers written as negative", "moving_atoms": "H9OSi3", "zero_point_energy_less_the_reactants_eV": -0.09, "wavenumbers_per_cm": [2220, 2202, 2200, 2198, 2196, 2189, 2186, 2039, 1398, 1077, 970, 943, 939, 934, 933, 880, 864, 802, 766, 686, 607, 563, 539, 494, 483, 444, 400, 356, 247, 212, 166, 145, 107, 82, 71, 61, 30, 23, -887]}, "positions_Å": {"the saddle": "Si75 6.41 8.08 14.64; O104 7.32 8.63 15.97; H105 7.65 9.64 16.17; Si116 6.79 8.64 17.69; H117 7.68 10.26 17.28; H118 6.17 7.27 17.51; Si119 4.94 9.97 18.20; H120 3.78 9.17 18.69; H121 5.27 11.00 19.22; H122 4.50 10.68 16.97; Si123 8.46 8.35 19.29; H124 9.71 7.97 18.57; H125 8.14 7.27 20.26; H126 8.70 9.62 20.02", "the surface after the step": "Si75 6.43 8.09 14.70; O104 7.24 8.50 16.06; Si116 6.77 8.64 17.63; H118 6.63 7.29 18.25; Si119 4.70 9.72 17.85; H120 3.49 8.87 17.68; H121 4.63 10.32 19.21; H122 4.60 10.84 16.88; Si123 8.39 9.80 18.85; H124 9.76 9.27 18.62; H125 8.05 9.69 20.29; H126 8.38 11.25 18.49"}}, {"sort": "exchange of its SiH₃ with the face's O–H", "equation": "O–H* + Si₃H₈ → O–SiH₂(SiH₃)* + SiH₄", "reacting_bonds": {"where_the_path's_search_began": "at an OH bonded to one Si, with that group's own hydrogen", "bonds_to_form": ["H105–Si119", "Si116–O104"], "bonds_to_break": ["O104–H105", "Si116–Si119"]}, "outcome": "One saddle was found on the path.", "values": [{"quantity": "barrier, from the bound molecule to the highest saddle", "eV": {"r²SCAN+rVV10": 1.61, "HSE06-D3(BJ)": 1.58, "optB88-vdW": 1.62, "rev-vdW-DF2": 1.58, "ωB97M-V": 1.72}, "agreement": "The slab's 5 methods with dispersion span 0.14 eV, or 9% of r²SCAN+rVV10's value."}, {"quantity": "energy of the highest saddle, from the reactants apart", "eV": {"r²SCAN+rVV10": 1.03, "HSE06-D3(BJ)": 0.85, "optB88-vdW": 0.9, "rev-vdW-DF2": 1.05, "ωB97M-V": 1.03}, "agreement": "The slab's 5 methods with dispersion agree on the sign, and span 0.20 eV, or 19% of r²SCAN+rVV10's value."}, {"quantity": "reaction energy with all the products on the surface, from the reactants apart", "eV": {"r²SCAN+rVV10": -1.19, "HSE06-D3(BJ)": -1.26, "optB88-vdW": -1.35, "rev-vdW-DF2": -1.08, "ωB97M-V": -1.37}, "agreement": "The slab's 5 methods with dispersion agree on the sign, and span 0.29 eV, or 24% of r²SCAN+rVV10's value."}, {"quantity": "reaction energy with the by-product in the gas, from the reactants apart", "eV": {"r²SCAN+rVV10": -1.14, "HSE06-D3(BJ)": -1.18, "optB88-vdW": -1.27, "rev-vdW-DF2": -1.07, "ωB97M-V": -1.3}, "agreement": "The slab's 5 methods with dispersion agree on the sign, and span 0.23 eV, or 20% of r²SCAN+rVV10's value."}, {"quantity": "desorption energy of the by-product, which includes the surface's relaxation afterwards, with no barrier searched for", "eV": {"r²SCAN+rVV10": 0.05, "HSE06-D3(BJ)": 0.08, "optB88-vdW": 0.08, "rev-vdW-DF2": 0.0, "ωB97M-V": 0.07}, "agreement": "The slab's 5 methods with dispersion span 0.08 eV, about a value near zero."}], "states": [{"state": "the saddle", "is": "a saddle", "energy_eV": 1.03, "lengths_Å": {"H105–Si119": 2.19, "Si116–O104": 1.79, "O104–H105": 1.04, "Si116–Si119": 2.82}, "angles_deg": {"O104–H105–Si119": 137, "Si116–Si119–H105": 49, "H105–O104–Si116": 94, "Si119–Si116–O104": 79}, "imaginary_wavenumber_per_cm": 348, "bonded_neighbours_Å": {"O104": "H105 1.04, Si75 1.73, Si116 1.79", "H105": "O104 1.04", "Si116": "H117 1.49, H118 1.51, O104 1.79, Si123 2.33, Si119 2.82", "Si119": "H120 1.49, H122 1.50, H121 1.51, Si116 2.82"}, "loewdin_charges_e": {"O104": -0.69, "H105": 0.35, "Si116": 0.63, "Si119": 0.07, "mean of all atoms": 0.06}, "gap_eV": {"r²SCAN+rVV10": 3.94, "HSE06-D3(BJ)": 4.43}, "dipole_e_Å": -0.52}, {"state": "the path's end", "is": "a minimum", "energy_eV": -1.19, "lengths_Å": {"H105–Si119": 1.49, "Si116–O104": 1.65, "O104–H105": 3.11, "Si116–Si119": 3.96}, "bonded_neighbours_Å": {"O104": "Si75 1.64, Si116 1.65", "H105": "Si119 1.49", "Si116": "H117 1.48, H118 1.49, O104 1.65, Si123 2.35", "Si119": "H120 1.48, H121 1.48, H122 1.48, H105 1.49"}, "loewdin_charges_e": {"O104": -0.81, "H105": -0.11, "Si116": 0.83, "Si119": 0.53, "mean of all atoms": 0.06}, "gap_eV": {"r²SCAN+rVV10": 4.4, "HSE06-D3(BJ)": 5.27}, "dipole_e_Å": -0.12}, {"state": "the surface after the step", "is": "a minimum", "lengths_Å": {"Si116–O104": 1.63}, "bonded_neighbours_Å": {"O104": "Si116 1.63, Si75 1.64", "Si116": "H118 1.49, H117 1.49, O104 1.63, Si123 2.34"}, "loewdin_charges_e": {"O104": -0.81, "Si116": 0.87, "mean of all atoms": 0.06}, "gap_eV": {"r²SCAN+rVV10": 4.45, "HSE06-D3(BJ)": 5.3}, "band_edges_from_the_vacuum_eV": {"r²SCAN+rVV10": {"highest_filled": -5.62, "lowest_empty": -1.16}, "HSE06-D3(BJ)": {"highest_filled": -6.26, "lowest_empty": -0.96}}, "dipole_e_Å": -0.12}]}, {"sort": "exchange of its H with the face's N–H", "equation": "N–H* + Si₃H₈ → N–SiH(SiH₃)₂* + H₂", "reacting_bonds": {"where_the_path's_search_began": "at an NH bonded to two Si, whose proton is passed on by an NH bonded to two Si", "bonds_to_form": ["H98–H117", "Si116–N85", "H99–N79"], "bonds_to_break": ["N79–H98", "Si116–H117", "N85–H99"]}, "outcome": "One saddle was found on the path.", "values": [{"quantity": "barrier, from the bound molecule to the highest saddle", "eV": {"r²SCAN+rVV10": 1.65, "HSE06-D3(BJ)": 1.66, "optB88-vdW": 1.67, "rev-vdW-DF2": 1.59, "ωB97M-V": 1.78}, "agreement": "The slab's 5 methods with dispersion span 0.19 eV, or 12% of r²SCAN+rVV10's value."}, {"quantity": "energy of the highest saddle, from the reactants apart", "eV": {"r²SCAN+rVV10": 1.07, "HSE06-D3(BJ)": 0.93, "optB88-vdW": 0.95, "rev-vdW-DF2": 1.07, "ωB97M-V": 1.09}, "agreement": "The slab's 5 methods with dispersion agree on the sign, and span 0.16 eV, or 15% of r²SCAN+rVV10's value."}, {"quantity": "reaction energy with all the products on the surface, from the reactants apart", "eV": {"r²SCAN+rVV10": -0.66, "HSE06-D3(BJ)": -0.78, "optB88-vdW": -0.85, "rev-vdW-DF2": -0.63, "ωB97M-V": -0.78}, "agreement": "The slab's 5 methods with dispersion agree on the sign, and span 0.22 eV, or 33% of r²SCAN+rVV10's value."}, {"quantity": "reaction energy with the by-product in the gas, from the reactants apart", "eV": {"r²SCAN+rVV10": -0.63, "HSE06-D3(BJ)": -0.74, "optB88-vdW": -0.79, "rev-vdW-DF2": -0.6, "ωB97M-V": -0.73}, "agreement": "The slab's 5 methods with dispersion agree on the sign, and span 0.19 eV, or 30% of r²SCAN+rVV10's value."}, {"quantity": "desorption energy of the by-product, which includes the surface's relaxation afterwards, with no barrier searched for", "eV": {"r²SCAN+rVV10": 0.03, "HSE06-D3(BJ)": 0.04, "optB88-vdW": 0.06, "rev-vdW-DF2": 0.03, "ωB97M-V": 0.04}, "agreement": "The slab's 5 methods with dispersion agree on the sign, and span 0.03 eV."}], "states": [{"state": "the saddle", "is": "a saddle", "energy_eV": 1.07, "lengths_Å": {"H98–H117": 1.57, "Si116–N85": 2.01, "H99–N79": 1.04, "N79–H98": 1.05, "Si116–H117": 1.57, "N85–H99": 2.08}, "angles_deg": {"N79–H98–H117": 149, "Si116–H117–H98": 114, "H117–Si116–N85": 83, "H99–N85–Si116": 97, "H98–N79–H99": 100, "N85–H99–N79": 127}, "imaginary_wavenumber_per_cm": 63, "bonded_neighbours_Å": {"N79": "H99 1.04, H98 1.05, Si75 1.79, Si62 1.79", "N85": "Si82 1.68, Si73 1.68, Si116 2.01", "H98": "N79 1.05", "H99": "N79 1.04", "Si116": "H118 1.50, H117 1.57, N85 2.01, Si123 2.34, Si119 2.40", "H117": "Si116 1.57"}, "loewdin_charges_e": {"N79": -0.78, "N85": -1.06, "H98": 0.33, "H99": 0.36, "Si116": 0.47, "H117": -0.22, "mean of all atoms": 0.06}, "gap_eV": {"r²SCAN+rVV10": 2.94, "HSE06-D3(BJ)": 3.44}, "dipole_e_Å": -1.01}, {"state": "the path's end", "is": "a minimum", "energy_eV": -0.66, "lengths_Å": {"H98–H117": 0.75, "Si116–N85": 1.77, "H99–N79": 1.02, "N79–H98": 2.7, "Si116–H117": 4.24, "N85–H99": 2.2}, "bonded_neighbours_Å": {"N79": "H99 1.02, Si62 1.70, Si75 1.70", "N85": "Si82 1.71, Si73 1.72, Si116 1.77", "H98": "H117 0.75", "H99": "N79 1.02", "Si116": "H118 1.49, N85 1.77, Si119 2.33, Si123 2.35", "H117": "H98 0.75"}, "loewdin_charges_e": {"N79": -0.96, "N85": -1.02, "H98": 0.04, "H99": 0.32, "Si116": 0.56, "H117": 0.0, "mean of all atoms": 0.06}, "gap_eV": {"r²SCAN+rVV10": 4.51, "HSE06-D3(BJ)": 5.31}, "dipole_e_Å": -0.29}, {"state": "the surface after the step", "is": "a minimum", "lengths_Å": {"Si116–N85": 1.76, "H99–N79": 1.01, "N85–H99": 2.19}, "bonded_neighbours_Å": {"N79": "H99 1.01, Si62 1.70, Si75 1.70", "N85": "Si82 1.71, Si73 1.72, Si116 1.76", "H99": "N79 1.01", "Si116": "H118 1.49, N85 1.76, Si119 2.33, Si123 2.36"}, "loewdin_charges_e": {"N79": -0.96, "N85": -1.02, "H99": 0.32, "Si116": 0.59, "mean of all atoms": 0.06}, "gap_eV": {"r²SCAN+rVV10": 4.5, "HSE06-D3(BJ)": 5.31}, "band_edges_from_the_vacuum_eV": {"r²SCAN+rVV10": {"highest_filled": -5.8, "lowest_empty": -1.3}, "HSE06-D3(BJ)": {"highest_filled": -6.45, "lowest_empty": -1.15}}, "dipole_e_Å": -0.24}]}, {"sort": "exchange of its SiH₃ with the face's N–H", "equation": "N–H* + Si₃H₈ → N–SiH₂(SiH₃)* + SiH₄", "reacting_bonds": {"where_the_path's_search_began": "at an NH₂ bonded to one Si, with that group's own hydrogen", "bonds_to_form": ["H107–Si119", "Si116–N106"], "bonds_to_break": ["N106–H107", "Si116–Si119"]}, "outcome": "One saddle was found on the path.", "values": [{"quantity": "barrier, from the bound molecule to the highest saddle", "eV": {"r²SCAN+rVV10": 1.73, "HSE06-D3(BJ)": 1.68, "optB88-vdW": 1.68, "rev-vdW-DF2": 1.6, "ωB97M-V": 1.78}, "agreement": "The slab's 5 methods with dispersion span 0.18 eV, or 10% of r²SCAN+rVV10's value."}, {"quantity": "energy of the highest saddle, from the reactants apart", "eV": {"r²SCAN+rVV10": 1.15, "HSE06-D3(BJ)": 0.95, "optB88-vdW": 0.96, "rev-vdW-DF2": 1.08, "ωB97M-V": 1.09}, "agreement": "The slab's 5 methods with dispersion agree on the sign, and span 0.20 eV, or 17% of r²SCAN+rVV10's value."}, {"quantity": "reaction energy with all the products on the surface, from the reactants apart", "eV": {"r²SCAN+rVV10": -0.72, "HSE06-D3(BJ)": -0.8, "optB88-vdW": -0.91, "rev-vdW-DF2": -0.68, "ωB97M-V": -0.91}, "agreement": "The slab's 5 methods with dispersion agree on the sign, and span 0.23 eV, or 32% of r²SCAN+rVV10's value."}, {"quantity": "reaction energy with the by-product in the gas, from the reactants apart", "eV": {"r²SCAN+rVV10": -0.46, "HSE06-D3(BJ)": -0.46, "optB88-vdW": -0.56, "rev-vdW-DF2": -0.42, "ωB97M-V": -0.6}, "agreement": "The slab's 5 methods with dispersion agree on the sign, and span 0.18 eV, or 39% of r²SCAN+rVV10's value."}, {"quantity": "desorption energy of the by-product, which includes the surface's relaxation afterwards, with no barrier searched for", "eV": {"r²SCAN+rVV10": 0.27, "HSE06-D3(BJ)": 0.33, "optB88-vdW": 0.35, "rev-vdW-DF2": 0.26, "ωB97M-V": 0.31}, "agreement": "The slab's 5 methods with dispersion agree on the sign, and span 0.09 eV, or 33% of r²SCAN+rVV10's value."}], "states": [{"state": "the saddle", "is": "a saddle", "energy_eV": 1.15, "lengths_Å": {"H107–Si119": 2.51, "Si116–N106": 1.87, "N106–H107": 1.04, "Si116–Si119": 3.08}, "angles_deg": {"N106–H107–Si119": 131, "Si116–Si119–H107": 48, "H107–N106–Si116": 102, "Si119–Si116–N106": 79}, "imaginary_wavenumber_per_cm": 75, "bonded_neighbours_Å": {"N106": "H108 1.03, H107 1.04, Si76 1.80, Si116 1.87", "H107": "N106 1.04", "Si116": "H117 1.48, H118 1.51, N106 1.87, Si123 2.32", "Si119": "H121 1.50, H120 1.52, H122 1.53"}, "loewdin_charges_e": {"N106": -0.76, "H107": 0.33, "Si116": 0.59, "Si119": -0.09, "mean of all atoms": 0.06}, "gap_eV": {"r²SCAN+rVV10": 3.25, "HSE06-D3(BJ)": 3.75}, "dipole_e_Å": -0.54}, {"state": "the path's end", "is": "a minimum", "energy_eV": -0.72, "lengths_Å": {"H107–Si119": 1.48, "Si116–N106": 1.74, "N106–H107": 3.42, "Si116–Si119": 4.23}, "bonded_neighbours_Å": {"N106": "H108 1.02, Si76 1.70, Si116 1.74", "H107": "Si119 1.48", "Si116": "H117 1.49, H118 1.49, N106 1.74, Si123 2.35", "Si119": "H120 1.48, H107 1.48, H122 1.48, H121 1.48"}, "loewdin_charges_e": {"N106": -0.94, "H107": -0.1, "Si116": 0.7, "Si119": 0.56, "mean of all atoms": 0.06}, "gap_eV": {"r²SCAN+rVV10": 4.43, "HSE06-D3(BJ)": 5.26}, "dipole_e_Å": -0.14}, {"state": "the surface after the step", "is": "a minimum", "lengths_Å": {"Si116–N106": 1.74}, "bonded_neighbours_Å": {"N106": "H108 1.01, Si76 1.70, Si116 1.74", "Si116": "H118 1.49, H117 1.49, N106 1.74, Si123 2.35"}, "loewdin_charges_e": {"N106": -0.95, "Si116": 0.71, "mean of all atoms": 0.06}, "gap_eV": {"r²SCAN+rVV10": 4.42, "HSE06-D3(BJ)": 5.22}, "band_edges_from_the_vacuum_eV": {"r²SCAN+rVV10": {"highest_filled": -5.66, "lowest_empty": -1.24}, "HSE06-D3(BJ)": {"highest_filled": -6.31, "lowest_empty": -1.09}}, "dipole_e_Å": -0.15}]}], "rates": {"about": "Rates are by transition-state theory, from each named method's energies on r²SCAN+rVV10's structures, with a value for each temperature. The spread is the range of the methods' logarithms. rev-vdW-DF2 and optB88-vdW are close kin, so their agreement shows little. Gases are ideal, with their translation, rigid rotation, symmetry number and spin. Calculated vibrations are r²SCAN+rVV10's harmonic ones, of the whole molecule and of the surface's light atoms that it engages. A small imaginary one counts as real, and any under 50 cm⁻¹ is raised to that. Estimated vibrations come from a rule of ours, which turns a gas's rigid motions into soft vibrations and is fitted to calculated ones, so their prefactors are only typical ones. On 919 calculated states, most of them outside that fit, it misses the free energy's thermal part by 12% on average (about 13-fold in a rate at 280 °C), and by far more with bulky ligands, so it's shifted to match a like calculated state where there is one. Every site is taken to cover 0.2 nm², to match the calculated one, to ignore its neighbours and to trap each molecule that strikes it while it's empty. Desorption follows from that by detailed balance. “At once” marks a constant over kT/h, about 10¹³ s⁻¹, where this theory fails and no spread is given. A reaction's rate is how fast an unreacted site is converted for good, if that were its only reaction. A product can fall back until its by-product leaves, or until a further step uses it up, which is assumed to take a second. Only the time that a site spends unreacted is counted, so a rate can exceed that step's. The rate includes the wait for a molecule, so it can't exceed the collisions, and methods that all reach that limit may still differ on the barrier. Tunnelling, other conformers and a weakly bound molecule's free gliding are left out, so the spread isn't the whole error. These are single steps on an ideal face, and not rates of growth.", "celsius": [150, 250, 350, 450], "gas_pressure_Pa": 10, "log10_collisions_with_a_site_per_second": [4.4, 4.4, 4.3, 4.3], "the_whole_molecule": {"vibrations": "calculated", "entropy_of_adsorption_J_per_mol_K_at_250_C_and_1_bar": -174, "desorption": {"log10_prefactor_per_second_at_250_C": 17.3, "arrhenius_activation_energy_eV_at_250_C": {"r²SCAN+rVV10": 0.46, "optB88-vdW": 0.6, "HSE06-D3(BJ)": 0.62, "ωB97M-V": 0.57}, "log10_rate_constant_per_second": {"r²SCAN+rVV10": [11.7, 12.8, "at once", "at once"], "rev-vdW-DF2": [12.4, "at once", "at once", "at once"], "optB88-vdW": [10.0, 11.4, 12.3, 13.0], "HSE06-D3(BJ)": [9.9, 11.3, 12.3, 12.9], "ωB97M-V": [10.4, 11.7, 12.6, "at once"], "spread": [2.5, null, null, null]}}, "log10_share_of_sites_taken_if_it_did_not_react": {"r²SCAN+rVV10": [-7.3, -8.4, -9.2, -9.7], "rev-vdW-DF2": [-8.0, -9.0, -9.6, -10.1], "optB88-vdW": [-5.6, -7.0, -8.0, -8.7], "HSE06-D3(BJ)": [-5.5, -6.9, -7.9, -8.6], "ωB97M-V": [-6.0, -7.3, -8.3, -8.9], "spread": [2.5, 2.1, 1.7, 1.5]}}, "reactions": [{"equation": "O–H* + Si₃H₈ → O–SiH(SiH₃)₂* + H₂", "vibrations": "calculated", "over_its_transition_state_from_the_bound_molecule": {"log10_prefactor_per_second_at_250_C": 12.5, "arrhenius_activation_energy_eV_at_250_C": {"r²SCAN+rVV10": 1.33, "rev-vdW-DF2": 1.27, "optB88-vdW": 1.34, "HSE06-D3(BJ)": 1.34, "ωB97M-V": 1.48}, "log10_rate_constant_per_second": {"r²SCAN+rVV10": [-3.4, -0.4, 1.7, 3.2], "rev-vdW-DF2": [-2.7, 0.2, 2.2, 3.6], "optB88-vdW": [-3.5, -0.4, 1.6, 3.1], "HSE06-D3(BJ)": [-3.4, -0.4, 1.7, 3.2], "ωB97M-V": [-5.1, -1.8, 0.5, 2.2], "spread": [2.4, 2.0, 1.7, 1.4]}}, "log10_reverse_rate_constant_per_second": {"r²SCAN+rVV10": [-10.1, -5.9, -3.1, -1.1], "rev-vdW-DF2": [-9.4, -5.4, -2.6, -0.7], "optB88-vdW": [-10.6, -6.4, -3.5, -1.4], "HSE06-D3(BJ)": [-9.6, -5.5, -2.8, -0.8], "ωB97M-V": [-11.6, -7.1, -4.1, -1.9], "spread": [2.2, 1.7, 1.5, 1.2]}, "log10_chance_that_a_colliding_molecule_reacts_before_it_leaves": {"r²SCAN+rVV10": [-15.1, -13.2, -11.8, -10.8], "rev-vdW-DF2": [-15.1, -13.1, -11.8, -10.8], "optB88-vdW": [-13.5, -11.9, -10.7, -9.9], "HSE06-D3(BJ)": [-13.3, -11.7, -10.6, -9.8], "ωB97M-V": [-15.5, -13.5, -12.1, -11.0], "spread": [2.2, 1.8, 1.5, 1.2]}, "log10_rate_per_site_per_second_if_it_were_the_only_reaction": {"r²SCAN+rVV10": [-10.7, -8.8, -7.5, -6.5], "rev-vdW-DF2": [-10.6, -8.7, -7.4, -6.5], "optB88-vdW": [-9.1, -7.5, -6.4, -5.6], "HSE06-D3(BJ)": [-8.9, -7.3, -6.3, -5.4], "ωB97M-V": [-11.1, -9.1, -7.7, -6.7], "spread": [2.2, 1.8, 1.4, 1.3]}}, {"equation": "O–H* + Si₃H₈ → O–SiH₂(SiH₃)* + SiH₄", "vibrations": "calculated and estimated", "over_its_transition_state_from_the_bound_molecule": {"log10_prefactor_per_second_at_250_C": 11.6, "log10_rate_constant_per_second": {"r²SCAN+rVV10": [-6.5, -3.0, -0.7, 1.0], "rev-vdW-DF2": [-6.1, -2.7, -0.4, 1.2], "optB88-vdW": [-6.7, -3.2, -0.8, 0.9], "HSE06-D3(BJ)": [-6.2, -2.8, -0.5, 1.2], "ωB97M-V": [-7.8, -4.1, -1.6, 0.3], "spread": [1.7, 1.4, 1.2, 0.9]}}, "log10_rate_per_site_per_second_if_it_were_the_only_reaction": {"r²SCAN+rVV10": [-13.8, -11.5, -9.9, -8.7], "rev-vdW-DF2": [-14.1, -11.7, -10.0, -8.8], "optB88-vdW": [-12.3, -10.2, -8.8, -7.8], "HSE06-D3(BJ)": [-11.7, -9.8, -8.4, -7.4], "ωB97M-V": [-13.8, -11.4, -9.8, -8.6], "spread": [2.4, 1.9, 1.6, 1.4]}}, {"equation": "N–H* + Si₃H₈ → N–SiH(SiH₃)₂* + H₂", "vibrations": "calculated and estimated", "over_its_transition_state_from_the_bound_molecule": {"log10_prefactor_per_second_at_250_C": 11.7, "log10_rate_constant_per_second": {"r²SCAN+rVV10": [-7.3, -3.7, -1.2, 0.6], "rev-vdW-DF2": [-6.6, -3.1, -0.7, 1.0], "optB88-vdW": [-7.6, -3.9, -1.4, 0.4], "HSE06-D3(BJ)": [-7.5, -3.8, -1.3, 0.5], "ωB97M-V": [-8.9, -5.0, -2.3, -0.4], "spread": [2.3, 1.9, 1.6, 1.4]}}, "log10_rate_per_site_per_second_if_it_were_the_only_reaction": {"r²SCAN+rVV10": [-14.6, -12.1, -10.4, -9.1], "rev-vdW-DF2": [-14.6, -12.1, -10.4, -9.1], "optB88-vdW": [-13.2, -10.9, -9.4, -8.3], "HSE06-D3(BJ)": [-13.0, -10.8, -9.3, -8.2], "ωB97M-V": [-14.9, -12.3, -10.5, -9.3], "spread": [1.9, 1.5, 1.2, 1.1]}}, {"equation": "N–H* + Si₃H₈ → N–SiH₂(SiH₃)* + SiH₄", "vibrations": "calculated and estimated", "over_its_transition_state_from_the_bound_molecule": {"log10_prefactor_per_second_at_250_C": 11.9, "log10_rate_constant_per_second": {"r²SCAN+rVV10": [-8.1, -4.3, -1.7, 0.2], "rev-vdW-DF2": [-6.6, -3.1, -0.7, 1.1], "optB88-vdW": [-7.6, -3.8, -1.3, 0.5], "HSE06-D3(BJ)": [-7.6, -3.8, -1.3, 0.5], "ωB97M-V": [-8.8, -4.8, -2.1, -0.2], "spread": [2.2, 1.7, 1.4, 1.3]}}, "log10_rate_per_site_per_second_if_it_were_the_only_reaction": {"r²SCAN+rVV10": [-15.4, -12.7, -10.8, -9.5], "rev-vdW-DF2": [-14.6, -12.0, -10.3, -9.0], "optB88-vdW": [-13.2, -10.9, -9.3, -8.2], "HSE06-D3(BJ)": [-13.1, -10.8, -9.2, -8.1], "ωB97M-V": [-14.7, -12.2, -10.4, -9.1], "spread": [2.3, 1.9, 1.6, 1.4]}}]}, "run_times": ["placing of the adsorbate's starts, by geometry alone: 4 s on 4 vCPUs (AMD EPYC).", "relaxations with a learned potential, and not DFT, 2 runs (126 atoms): 1 to 39 s each on one shared H100.", "anneals by molecular dynamics, and relaxations with a learned potential, and not DFT, 5 runs (121 to 126 atoms): 24 to 71 s each on one shared H100.", "search for poses with the learned potential PET-MAD-S 1.6.0 and D3 (126 atoms): 1,063 s on 16 vCPUs (Intel Xeon).", "r²SCAN+rVV10 relaxation, with the learned potential PET-MAD choosing the steps, 20 runs (115 to 126 atoms): 31 to 237 s each on 16 vCPUs (AMD EPYC, Intel Xeon).", "r²SCAN+rVV10 single point, with a search for lower electronic states, 27 runs (115 to 126 atoms): 33 to 158 s each on 16 vCPUs (AMD EPYC, Intel Xeon).", "r²SCAN+rVV10 relaxation of a molecule in the DFT code, with the learned potential PET-MAD choosing the steps, 5 runs (2 to 11 atoms): 11 to 42 s each on 8 vCPUs (AMD EPYC, Intel Xeon).", "r²SCAN+rVV10 single point of a molecule in the DFT code, with a search for lower electronic states, 5 runs (2 to 11 atoms): 39 to 65 s each on 8 vCPUs (Intel Xeon).", "search for the step's paths with the learned potential PET-MAD and D3(BJ), 4 runs (126 atoms): 3,611 to 8,462 s each on 16 vCPUs (AMD EPYC, Intel Xeon).", "first guesses at the step's saddles with the learned potential PET-MAD and D3(BJ), 4 runs (126 atoms): 317 to 741 s each on 16 vCPUs (AMD EPYC, Intel Xeon).", "searches for saddles and their ends with a learned potential, and not DFT, 12 runs (126 atoms): 40 to 389 s each on one shared H100.", "turning groups about their bonds, with no energies, 4 runs: 2 to 4 s each on 4 vCPUs (AMD EPYC, Intel Xeon).", "checks of the proposed structures with the learned potential PET-MAD and D3(BJ), 4 runs (126 atoms): 150 to 226 s each on 8 vCPUs (AMD EPYC).", "r²SCAN+rVV10 search for saddles and their ends in the DFT code, with the learned potential PET-MAD choosing the steps, 4 runs (126 atoms): 1,036 to 2,123 s each on 32 vCPUs (AMD EPYC, Intel Xeon).", "rev-vdW-DF2 single point of a molecule in the DFT code, with a search for lower electronic states, 5 runs (2 to 11 atoms): 25 to 38 s each on 8 vCPUs (AMD EPYC, Intel Xeon).", "optB88-vdW single point of a molecule in the DFT code, with a search for lower electronic states, 5 runs (2 to 11 atoms): 12 to 35 s each on 8 vCPUs (AMD EPYC, Intel Xeon).", "HSE06-D3(BJ) single point of a molecule in the DFT code, with a search for lower electronic states, 5 runs (2 to 11 atoms): 24 to 45 s each on 8 vCPUs (AMD EPYC, Intel Xeon).", "ωB97M-V single point of a molecule in the DFT code, with a search for lower electronic states, 5 runs (2 to 11 atoms): 71 to 195 s each on 8 vCPUs (Intel Xeon).", "rev-vdW-DF2 single point, with a search for lower electronic states, 2 runs (115 to 126 atoms): 31 to 108 s each on 16 vCPUs (AMD EPYC, Intel Xeon).", "optB88-vdW single point, with a search for lower electronic states, 2 runs (115 to 126 atoms): 38 to 124 s each on 16 vCPUs (AMD EPYC, Intel Xeon).", "HSE06-D3(BJ) single point, with a search for lower electronic states, 2 runs (115 to 126 atoms): 400 to 404 s each on 16 vCPUs (Intel Xeon).", "ωB97M-V single point, with a search for lower electronic states, 2 runs (115 to 126 atoms): 980 to 1,805 s each on 16 vCPUs (AMD EPYC, Intel Xeon).", "rev-vdW-DF2 single points on 4 structures in the DFT code, with a search for lower electronic states, 4 runs (126 atoms): 121 to 347 s each on 16 vCPUs (AMD EPYC, Intel Xeon).", "optB88-vdW single points on 4 structures in the DFT code, with a search for lower electronic states, 4 runs (126 atoms): 162 to 401 s each on 16 vCPUs (AMD EPYC, Intel Xeon).", "HSE06-D3(BJ) single points on 4 structures in the DFT code, with a search for lower electronic states, 4 runs (126 atoms): 663 to 2,180 s each on 16 vCPUs (AMD EPYC, Intel Xeon).", "ωB97M-V single points on 4 structures in the DFT code, with a search for lower electronic states, 4 runs (126 atoms): 2,458 to 6,962 s each on 16 vCPUs (AMD EPYC, Intel Xeon).", "r²SCAN+rVV10 force constants by finite differences in the DFT code, 12 runs (115 to 126 atoms): 206 to 2,191 s each on 16 vCPUs (AMD EPYC, Intel Xeon).", "r²SCAN+rVV10 force constants by finite differences in the DFT code, 2 runs (2 to 11 atoms): 29 to 374 s each on 8 vCPUs (AMD EPYC)."]}